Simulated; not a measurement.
{"formula": "Co2VSe4", "space_group": "C2/m", "property": "magnetocrystalline anisotropy and orbital moments", "method": {"name": "r²SCAN with spin–orbit coupling, in the projected form, by second variation, summed by tetrahedra, without the spins' canting", "program": "dft", "known_error": "On 20 ferromagnetic metals in our tests, given their measured structures and orders, it had the measured easy direction for 16 and the anisotropy constant within a factor of two for 10, but another order can reverse its sign. r²SCAN has no unique form for spins that can tilt. On 60 random magnets with small cells, in the DFT code but with smearing, older PAW data and coarser k-meshes, the spin–orbit part in its multicollinear form, which we trust less, differed from the projected form's by a median of 21%, and had the other sign for 6."}, "notes": ["The anisotropy field is 2K/M, the magnetic hardness is √(K/μ₀M²), and the bound on the energy product is for a coercivity as large as that field.", "The anisotropy is for 0 K, and includes the dipolar energy. We haven't tested the orbital moments against measurements.", "An element's sites are numbered as they come in the structure.", "The remaining notes are on the crystal's structure and ground state.", "Without a U, r²SCAN can turn an insulating sulfide or selenide with moments into a metal, as r²SCAN did GaV₄S₈ in our tests, though most such metals had no gap in HSE06 either.", "r²SCAN can give a metal moments that are too large, or that the real one lacks, and can choose the wrong order."], "structure": {"cell": {"a": 12.568, "b": 3.609, "c": 6.251, "beta": 119.83}, "sites": [["Co", "4i", 0.2537, 0, 0.2667], ["V", "2a", 0, 0, 0], ["Se", "4i", 0.1344, 0, 0.4656], ["Se", "4i", 0.3661, 0, 0.0366]], "relaxed_in": "r²SCAN", "starting_structure": "a calculated one from the Materials Project"}, "values": {"anisotropy_constant_MJ_per_m3": 0.071, "anisotropy_energy_meV_per_magnetic_atom": 0.018, "easy_axis": "[1 0 0.30]", "hard_axis": "[0.19 0 1]", "direction_is_clear_of_the_k_point_error": true, "anisotropy_field_T": 0.62, "magnetic_hardness_parameter": 1.05, "bound_on_the_energy_product_kJ_per_m3": 16, "spin_magnetisation_T": 0.28, "orbital_moments_μB": {"spins along [1 0 0.30]": {"Co": 0.028, "V": -0.032, "Se1": 0.009, "Se2": 0.009}, "spins along b": {"Co": 0.029, "V": -0.018, "Se1": 0.011, "Se2": 0.011}}}, "ground_state": {"method": "r²SCAN", "program": "dft", "energy_above_hull_meV_per_atom": 40, "magnetic_order": "ferromagnetic"}, "notes_on_the_results": {"notes": ["Spin–orbit coupling is added to the collinear state by second variation. In r²SCAN the spin moments within atomic spheres are Co 0.77, V 1.88, Se1 −0.17, Se2 −0.10 μB. The magnetic atoms are taken to be those of Co and V.", "The easiest direction is [1 0 0.30]. Spins along b cost 0.0181 meV per magnetic atom more, and along [0.19 0 1], the hardest, 0.1476. The barrier between the first two is K = 0.071 MJ/m³, to within about 0.016 from the k-points and how they are summed.", "In meV per magnetic atom, the energy along b less that along [1 0 0.30] is made of +0.0185 from spin–orbit coupling in second variation with smearing, −0.0018 from removing the smearing and +0.0014 from the dipolar fields between the atoms (without a sample's shape). Half the change in each element's spin–orbit energy is Co −0.0176, V −0.0119, Se +0.0506. That splits what two elements cause together equally between them, and would add up to the first part if second order were exact.", "Orbital moments are means over a site's atoms, projected on orthogonalised (Löwdin) atomic orbitals, in second variation, and positive where parallel to the atom's spin.", "The dipolar part is summed over the spin density of the run without spin–orbit coupling. It leaves out each atom's field on itself, taking an atom to be all the points that lie nearest to it. With touching spheres as the atoms, it would be +0.0009 meV per magnetic atom, in place of +0.0014.", "In its projected form, r²SCAN sees the spin density only along the direction that is being tested, so a tilt of the spins away from that direction has no exchange field. Symmetry lets the spins cant when they lie along some of these directions. The projected form leaves out the energy of that canting, which can exceed the whole anisotropy, and reverse its sign.", "The finest k-mesh has 2,880 points. The directions' energies are summed on it by tetrahedra, which have no smearing but converge more slowly with the k-mesh. The density, the spin and orbital moments and the elements' shares have a Gaussian smearing of 0.1 eV. The PAW data and the cutoff, of 561 eV, are the defaults of the DFT code."]}, "run_times": {"this_property": ["r²SCAN single point (7 atoms, 360 k-points, spin-polarised): 38 s on 4 vCPUs (Intel Xeon).", "NumPy and SciPy, dipolar sum over the spin density: 4 s on 4 vCPUs (Intel Xeon).", "r²SCAN single point with force-theorem magnetic anisotropy, continued from the converged state (7 atoms, 360 k-points, 2,880-point k-mesh for the non-self-consistent bands, spin-polarised): 5.3 min on 4 vCPUs (Intel Xeon).", "Together these used 24 vCPU-minutes."]}}